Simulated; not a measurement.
{"formula": "Te", "space_group": "P3_121", "property": "a dopant's or impurity's charge states, levels and formation energy", "of": {"defect": "Bi on Te's site"}, "series": ["Guests on Te's site in Te (P3_121)", "Bi on Te's site in different crystals"], "results": {"r²SCAN+rVV10": {"method": {"name": "r²SCAN+rVV10 supercell at one k-point, searched from several starting structures in PBEsol, corrected for its size, and set against HSE06's band edges, with the energies of the states that are stable or nearly so from a larger supercell of 117 atoms at four k-points", "program": "VASP 6.6.1 for the supercells and the alignment of the band edges, and our DFT code for the host's permittivities, gap in HSE06 and competing phases, with our own scripts for the search, the relaxations and the size correction", "known_error": "As it's run here, 23 levels of single acceptors were 0.20 eV from measured ones on average, or 48% of their mean depth, and mostly too deep. It gave no value for 1 more, which may be the harder ones. For impurities of all sorts it missed our pass mark in Ge, since it lacked over a fifth of the levels and it often mistook the change from one guest to another: 29 levels were 24% of the gap off on average, and mostly too high. The tests of the method as it's run here weren't blind: the calculation, and our rules for which values count, were refined after results on those cases had been seen, though nothing was fitted to them. With earlier builds and no larger supercell, a blind test missed our pass mark on 15 acceptors, whose depths were 0.20 eV from measured ones on average (75% of the mean depth), and mostly too large. Formation energies were checked only for 8 interstitial 3d metals in Si, and were 0.43 eV (16%) from measured ones on average, and mostly too low.", "formation_energies": "They are VASP's, all raised by 0.02 eV, which is our DFT code's difference from it on single points at a charge of −1, each with its own elements. That is because VASP's PAW files here are lighter."}, "values": {"host_band_gap_in_HSE06_eV": 0.61, "stable_charges": [0, -1], "transition_levels": [{"charges": "0/-1", "rests_on": "a hydrogen-like model with r²SCAN's band mass", "above_valence_band_eV": 0.0, "below_conduction_band_eV": 0.61, "kind": "shallow acceptor"}], "formation_energy_with_fermi_level_at_valence_band_top_eV": {"0": 0.96, "-1": 0.96}, "formation_energy_with_fermi_level_in_mid_gap_eV": 0.66, "growth_for_these_energies": {"favours_the_defect": "most", "chemical_potentials_from_elements_at_0_K_eV": {"Bi": -0.67, "Te": 0.0}, "in_equilibrium_with": ["solid Bi₂Te₃ from the Materials Project"]}}, "bader_charges": {"method": "Bader's partition of r²SCAN+rVV10's density in our DFT code, on VASP's structures and spins, in units of e. They are usually much smaller than formal charges.", "by_the_cell's_charge": {"−1": {"guest": 0.47, "atom_that_it_replaces": 0.02, "nearest_neighbours": [{"element": "Te", "count": 6, "mean_charge": -0.11, "in_the_perfect_crystal": -0.01}]}}}, "second_code": {"method": "Our DFT code repeated the stable states in r²SCAN+rVV10 as single points on VASP's structures and spins, with its own PAW files and its own energies of the elements. It then searched each for a lower electronic state, with the spin free and the atoms held. The structures, the band edges, any change in a larger supercell and any hydrogen-like estimate are taken from the first calculation, so those aren't checked.", "formation_energy_from_the_elements_in_mid_gap": {"VASP_eV": -0.04, "dft_eV": -0.01}, "search_by_charge": {"−1": "It found no state more than 0.05 eV lower."}}}, "HSE06": {"method": {"name": "HSE06 supercell at one k-point, with the atoms relaxed from where r²SCAN+rVV10 left them after a search in PBEsol, and corrected for its size, with r²SCAN+rVV10's changes of energy in a larger supercell of 117 atoms at four k-points", "program": "Our DFT code, after the semilocal runs in VASP 6.6.1, with our own scripts for the search, the relaxations and the size correction", "known_error": "As it's run here, 22 levels of single acceptors were 0.12 eV from measured ones on average, or 29% of their mean depth. It gave no value for 2 more, which may be the harder ones. For impurities of all sorts it missed our pass mark in Ge, since it lacked over a fifth of the levels and it often mistook the change from one guest to another: 30 levels were 24% of the gap off on average, and mostly too high. The tests of the method as it's run here weren't blind: the calculation, and our rules for which values count, were refined after results on those cases had been seen, though nothing was fitted to them."}, "values": {"host_band_gap_eV": 0.61, "stable_charges": [0, -1], "transition_levels": [{"charges": "0/-1", "rests_on": "a hydrogen-like model with r²SCAN's band mass", "above_valence_band_eV": 0.0, "below_conduction_band_eV": 0.61, "kind": "shallow acceptor"}]}}, "DD-RSH-CAM": {"method": {"name": "DD-RSH-CAM supercell at one k-point, with the atoms relaxed from where r²SCAN+rVV10 left them after a search in PBEsol, and corrected for its size, with r²SCAN+rVV10's changes of energy in a larger supercell of 117 atoms at four k-points", "program": "Our DFT code, after the semilocal runs in VASP 6.6.1, with our own scripts for the search, the relaxations and the size correction", "known_error": "As it's run here, 20 levels of single acceptors were 0.53 eV from measured ones on average, or 122% of their mean depth, and mostly too deep. We count that as a miss. It gave no value for 4 more, which may be the harder ones. For impurities of all sorts it missed our pass mark in Ge, since it lacked over a fifth of the levels and it often mistook the change from one guest to another: 30 levels were 23% of the gap off on average, and mostly too high. The tests of the method as it's run here weren't blind: the calculation, and our rules for which values count, were refined after results on those cases had been seen, though nothing was fitted to them."}, "values": {"host_band_gap_eV": 0.41, "stable_charges": [0, -1], "transition_levels": [{"charges": "0/-1", "rests_on": "a hydrogen-like model with r²SCAN's band mass", "above_valence_band_eV": 0.0, "below_conduction_band_eV": 0.41, "kind": "shallow acceptor"}]}}}, "agreement": "The functionals r²SCAN+rVV10, HSE06 and DD-RSH-CAM agree that this defect can turn negative (an acceptor level), and that it is stable at a charge of 0 and −1. A level counts here however deep it is, and needn't dope the crystal. The one level that can be compared is (0/−1): r²SCAN+rVV10, HSE06 and DD-RSH-CAM make it shallow by the same hydrogen-like model, and differ by under 1% of the gap. These results aren't independent: the hybrids start from r²SCAN+rVV10's structures and spins, or from each other's, and try no other charge, and r²SCAN+rVV10 takes HSE06's band edges.", "formation_energy_from_the_elements_in_mid_gap": {"about": "The guest comes from its element at 0 K, and any atom that it replaces returns to its own, so no compound limits their chemical potentials. The Fermi level is in the middle of HSE06's gap, and each method has its own lowest charge there. The elements have r²SCAN's structures and magnetic orders in each method, but for weak moments and moves worth under 0.05 eV, and any change that r²SCAN found in a larger supercell is added in each. Unless it's noted otherwise, the r²SCAN and rev-vdW-DF2 values are VASP's, shifted by our DFT code's difference from it on single points in r²SCAN. The HSE06 value comes from the same code and supercells as its levels, with no dispersion forces. The rev-vdW-DF2 value comes from single points in VASP on r²SCAN's structures and spins, at each charge within 0.5 eV of the lowest in r²SCAN. HSE06's and rev-vdW-DF2's formation energies haven't been checked against measurements.", "r²SCAN+rVV10": {"program": "VASP, shifted towards our DFT code", "charge": -1, "energy_eV": -0.01}, "HSE06": {"program": "our DFT code", "charge": -1, "energy_eV": 0.01, "by_charge_with_fermi_level_at_valence_band_top_eV": {"−1": 0.31}}, "rev-vdW-DF2": {"program": "VASP, shifted towards our DFT code", "charge": -1, "energy_eV": 0.0}, "agreement": {"on_the_sign": "too near zero to tell", "spread_eV": 0.02}}, "explaining_quantities": {"about": "These are for the first supercell, and the charges that came out stable, except those whose energy is only an estimate. Each functional relaxes from the last one's structure, and stops once it's predicted to gain under 8 meV more (16 in r²SCAN, after its first step), so distances may be a few hundredths of an Å off its own minimum, or still the last one's. One k-point can split bonds that should be equal, by as much as 6% for a soft centre in a narrow gap, and so a splitting of that size doesn't show a real distortion. A guest's move off its site may be false too. Orbitals are Kohn–Sham ones at the supercell's one k-point, which misses the band edges, and count from that functional's own valence-band top with no correction for the cell's charge, so they aren't transition levels. The nearest atoms needn't all be bonded.", "host_band_edges_on_r²SCAN+rVV10's_structure_with_the_mean_potentials_aligned": {"r²SCAN+rVV10": {"valence_band_top_eV": 0.0, "conduction_band_bottom_eV": 0.29}, "HSE06": {"valence_band_top_eV": -0.22, "conduction_band_bottom_eV": 0.39}}, "host_static_permittivity_in_r²SCAN_principal_values": [36.9, 36.9, 52.2], "r²SCAN+rVV10": {"moments_and_shares": "within VASP's atomic spheres", "nearest_atoms_of_the_replaced_atom_Å": {"Te": [2.82, 2.87, 3.46, 3.48, 3.5, 3.5]}, "by_charge": {"-1": {"no_atom_moved_in_this_functional": true, "nearest_atoms_Å": {"Te": [2.95, 2.96, 3.24, 3.26, 3.41, 3.41]}, "guest_off_its_site_Å": 0.17, "largest_move_of_a_host_atom_Å": 0.2, "the_cell's_moment_μB": 0, "highest_filled_orbital": {"eV": -0.27, "percent_on_the_guest": 5}, "lowest_empty_orbital": {"eV": 0.63, "percent_on_the_guest": 2}}}}, "HSE06": {"moments_and_shares": "Hirshfeld's and Voronoi's, in our DFT code", "nearest_atoms_of_the_replaced_atom_Å": {"Te": [2.79, 2.83]}, "by_charge": {"-1": {"nearest_atoms_Å": {"Te": [2.94, 2.96, 3.22, 3.24, 3.42, 3.42]}, "guest_off_its_site_Å": 0.2, "largest_move_of_a_host_atom_Å": 0.25, "the_cell's_moment_μB": 0, "highest_filled_orbital": {"eV": -0.28, "percent_on_the_guest": 4}, "lowest_empty_orbital": {"eV": 1.09, "percent_on_the_guest": 2}}}}, "DD-RSH-CAM": {"moments_and_shares": "Hirshfeld's and Voronoi's, in our DFT code", "nearest_atoms_of_the_replaced_atom_Å": {"Te": [2.81, 2.86, 3.47, 3.49, 3.51, 3.51]}, "by_charge": {"-1": {"nearest_atoms_Å": {"Te": [2.96, 2.98, 3.22, 3.24, 3.41, 3.41]}, "guest_off_its_site_Å": 0.19, "largest_move_of_a_host_atom_Å": 0.23, "the_cell's_moment_μB": 0, "highest_filled_orbital": {"eV": -0.28, "percent_on_the_guest": 4}, "lowest_empty_orbital": {"eV": 0.8, "percent_on_the_guest": 2}}}}}, "structure": {"host": {"relaxed_in": "r²SCAN+rVV10", "relaxed_by": "our DFT code", "cell": {"a": 4.472, "c": 5.946}, "sites": [["Te", "3a", 0.2642, 0, "1/3"]], "starting_structure": "a measured one from the Crystallography Open Database"}, "defect_in_r²SCAN+rVV10": {"supercell_vectors_Å": [[-13.417, 0.0, 0.0], [-6.708, -11.619, 0.0], [-6.708, 3.873, 11.891]], "the_16_nearest_atoms_from_the_guest_by_charge_Å": {"-1": [["Te", -1.93, 1.06, 1.96], ["Te", -1.95, -1.09, -1.95], ["Te", 0.24, 2.64, -1.87], ["Te", 0.29, -2.67, 1.85], ["Te", 2.59, 1.04, 1.96], ["Te", 2.56, -1.07, -1.98], ["Te", 2.04, 3.83, 0.03], ["Te", 2.06, -3.82, -0.03], ["Te", 4.37, 0.0, 0.0], ["Te", -1.93, 1.01, -3.96], ["Te", -1.96, -1.04, 3.95], ["Te", -4.57, 0.01, 0.01], ["Te", -2.43, -3.88, -0.02], ["Te", -2.43, 3.88, 0.04], ["Te", 2.49, -1.09, 3.94], ["Te", 2.52, 1.07, -3.96]]}}}, "notes": {"on all the methods": ["Charges from +1 to −1 were calculated, in a supercell of 54 atoms whose images lie 13.4 Å apart. There, at one mean-value k-point, away from Γ, VASP relaxed 15 defect structures with PBEsol, and then, with r²SCAN+rVV10, the best at each charge that the defect held. A relaxation stops, often at its first step in the second functional, once it is predicted to gain under 4 meV more in the first or 8 meV in the second (16 after its first step), and that gain is counted. One that runs out of steps may have up to 50 meV left. The size correction (after Kumagai and Oba) uses a static permittivity of 37 to 52 by axis. Across a direct gap of only 0.37 eV that permittivity may be too large, and so the correction too small. It may also be unconverged. Of the structures in PBEsol, 4 began from random distortions, at a charge of −1. Where PBEsol left other forms near the best there, the lowest few were relaxed in r²SCAN+rVV10 too. That stage found no clearly lower state that is counted.", "Spin–orbit coupling is left out, and could move a level in the 6p shell of Bi by half an eV or more, though hardly one in its 6s shell.", "Only the nearest neighbours are listed, so longer bonds may be left out.", "Every value leaves out spin–orbit coupling, which in r²SCAN+rVV10 narrows the host's gap by 0.18 eV (56%).", "The host was relaxed with its symmetry kept. On a coarser k-mesh that both codes took, VASP's gap with the supercell's PAW files differs from our DFT code's in HSE06 by −0.056 eV (−9.1%), and in DD-RSH-CAM by −0.037 eV (−9.0%). The conduction-band bottom is set by our DFT code's gap, so depths below it from VASP's cells would change by as much against VASP's own.", "DD-RSH-CAM's share of exact exchange comes from the electronic permittivity in r²SCAN, and wasn't made self-consistent. Fitted to the screening in the random-phase approximation on r²SCAN's bands, its inverse range is 1.17 Å⁻¹.", "Spin–orbit coupling closes the host's gap in r²SCAN, or nearly does, and may invert its bands, so that gap's change may understate how far the edges move.", "The search can still miss a lower structure. In 91 settled defects of a random sample, twelve further random starting structures at each charge that they held lowered the least energy at some Fermi level by over 0.1 eV in 11, in r²SCAN's first supercell. The median of those falls was 0.4 eV (17% of the gap), and the largest 1.9 eV. Counting unstable charges too, 27 of 424 states fell by over 0.1 eV. This record's values include no such further random structures.", "To scale any error here, 0.1 eV is 16% of this crystal's gap in HSE06. The tests and other runs of ours that the methods' notes cite mostly used earlier builds of the programs."], "on r²SCAN+rVV10": ["Aligned by the mean electrostatic potential, HSE06's valence-band top lies 0.22 eV below r²SCAN+rVV10's, and its conduction-band bottom 0.10 eV above r²SCAN+rVV10's, whose gap is 0.29 eV with the supercell's settings. Unless it is said below, a deep level stays put while those edges move, so its depth changes by that edge's shift.", "With r²SCAN+rVV10, VASP also relaxed the states that are stable or nearly so in a larger supercell, of 117 atoms whose images lie 17.2 Å apart, and corrected them likewise. That changed their energies by +0.07 eV at −1. In that cell they and the perfect crystal were last relaxed with four k-points in place of one, which by itself changed their energies by up to 0.04 eV. The results include those changes, while the structures are the first cell's. Any other charge takes the change of the nearest one that was repeated. Counting from the valence-band top, the first cell alone gave (0/−1) shallow, under 0.01 eV from the valence-band top by a hydrogen-like model.", "The level (0/−1) is shallow: no deeper state of its hole was found by a search that began in PBEsol, and a hydrogen-like model with a calculated band mass of 0.23 free-electron masses binds it by under 0.01 eV.", "At a charge of −1, it has 6 Te at 2.95 to 3.41 Å, where Te had 4 Te at 2.85 to 3.50 Å.", "The chemical potentials rest on energies at 0 K in r²SCAN+rVV10, by our DFT code, of the elements, the host and any competing phases, each relaxed within its symmetry and searched for lower magnetic states in small cells. Those phases were picked from lists of known and predicted crystals by earlier calculations and learned potentials' estimates, so one may have been missed. Unmeasured cells that seem to be only the host with a little of the guest weren't counted."], "on HSE06": ["Our DFT code then relaxed the perfect cell and two of the defect's structures in HSE06, on the same lattice but without dispersion forces. The perfect cell's atoms moved by up to 0.03 Å, which gained 0.22 eV, and the defect's structures were given the same moves beforehand. The valence-band top and the gap of 0.61 eV are HSE06's by our DFT code for the crystal's own cell, whose atoms were relaxed likewise, but on a k-mesh and with its symmetry kept. That hardly changed the gap.", "At each structure's end our DFT code searched for a lower electronic state, with the net spin free. The atoms were held in that search, so it can miss a state that is lower only once they have moved. For the states that count it found none more than 0.03 eV lower.", "With r²SCAN+rVV10, VASP also relaxed the states that are stable or nearly so in a larger supercell, of 117 atoms whose images lie 17.2 Å apart, and corrected them likewise. That changed their energies by +0.07 eV at −1. In that cell they and the perfect crystal were last relaxed with four k-points in place of one, which by itself changed their energies by up to 0.04 eV. HSE06 wasn't run in that cell, and its energies at those charges are given the same changes. Any other charge takes the change of the nearest one that was repeated.", "As the Fermi level rises through the gap, the defect's charge goes from 0 to −1. (0/−1) is shallow: no deeper state of its hole was found, and a hydrogen-like model with a calculated band mass of 0.23 free-electron masses binds it by under 0.01 eV. No positive state was found to be stable in the gap.", "Counting from the valence-band top, the study from r²SCAN+rVV10's energies, in the same gap, has (0/−1) shallow, under 0.01 eV from the valence-band top by a hydrogen-like model.", "At a charge of −1, it has 6 Te at 2.94 to 3.42 Å, where Te had 4 Te at 2.81 to 3.53 Å.", "The defect's own relaxation in HSE06 gained 0.02 eV at 0 and 0.02 eV at −1.", "A shallow level's depth isn't the hybrid's own, since the model takes the mass and permittivity that the study in r²SCAN used."], "on DD-RSH-CAM": ["Our DFT code then relaxed the perfect cell and two of the defect's structures in DD-RSH-CAM, on the same lattice but without dispersion forces. The perfect cell's atoms moved by up to 0.01 Å, which gained 0.02 eV, and the defect's structures were given the same moves beforehand. The valence-band top and the gap of 0.41 eV are DD-RSH-CAM's by our DFT code for the crystal's own cell, whose atoms were relaxed likewise, but on a k-mesh and with its symmetry kept. That hardly changed the gap. DD-RSH-CAM's share of exact exchange falls from 100% at short range to 3% at long range, which is the inverse of the crystal's electronic permittivity, and is half way between at 0.4 Å.", "At each structure's end our DFT code searched for a lower electronic state, with the net spin free. The atoms were held in that search, so it can miss a state that is lower only once they have moved. For the states that count it found none more than 0.03 eV lower.", "With r²SCAN+rVV10, VASP also relaxed the states that are stable or nearly so in a larger supercell, of 117 atoms whose images lie 17.2 Å apart, and corrected them likewise. That changed their energies by +0.07 eV at −1. In that cell they and the perfect crystal were last relaxed with four k-points in place of one, which by itself changed their energies by up to 0.04 eV. DD-RSH-CAM wasn't run in that cell, and its energies at those charges are given the same changes. Any other charge takes the change of the nearest one that was repeated.", "As the Fermi level rises through the gap, the defect's charge goes from 0 to −1. (0/−1) is shallow: no deeper state of its hole was found, and a hydrogen-like model with a calculated band mass of 0.23 free-electron masses binds it by under 0.01 eV. No positive state was found to be stable in the gap.", "Counting from the valence-band top, the study from r²SCAN+rVV10's energies, in HSE06's gap of 0.6 eV, has (0/−1) shallow, under 0.01 eV from the valence-band top by a hydrogen-like model.", "At a charge of −1, it has 6 Te at 2.96 to 3.41 Å, where Te had 4 Te at 2.84 to 3.51 Å.", "The defect's own relaxation in DD-RSH-CAM gained 0.01 eV at 0 and 0.01 eV at −1.", "A shallow level's depth isn't the hybrid's own, since the model takes the mass and permittivity that the study in r²SCAN used."]}, "run_times": ["HSE06 single point, with a search for lower states, in our DFT code (54 atoms): 252 s on 8 vCPUs (AMD EPYC).", "HSE06 relaxation, with a search for lower states, in our DFT code, 3 runs (54 atoms): 160 to 1,491 s each on 8 vCPUs (AMD EPYC).", "HSE06 band edges of the host in our DFT code (3 atoms): 9 s on 16 vCPUs (AMD EPYC).", "HSE06 relaxation of the host's own cell in our DFT code (3 atoms): 12 s on 8 vCPUs (AMD EPYC).", "HSE06 band edges of the host in our DFT code (3 atoms): 63 s on 8 vCPUs (Intel Xeon).", "DD-RSH-CAM single point, with a search for lower states, in our DFT code (54 atoms): 243 s on 8 vCPUs (AMD EPYC).", "DD-RSH-CAM relaxation, with a search for lower states, in our DFT code, 3 runs (54 atoms): 185 to 1,152 s each on 8 vCPUs (AMD EPYC, Intel Xeon).", "DD-RSH-CAM band edges of the host in our DFT code (3 atoms): 8 s on 16 vCPUs (AMD EPYC).", "DD-RSH-CAM relaxation of the host's own cell in our DFT code (3 atoms): 31 s on 8 vCPUs (Intel Xeon).", "DD-RSH-CAM band edges of the host in our DFT code (3 atoms): 37 s on 8 vCPUs (AMD EPYC).", "HSE06 single point of a reference in our DFT code, 2 runs (2 to 3 atoms): 16 to 22 s each on 8 vCPUs (AMD EPYC).", "r²SCAN+rVV10 single point, with a search for lower states, in our DFT code, 2 runs (54 atoms): 76 to 112 s each on 8 vCPUs (Intel Xeon).", "r²SCAN+rVV10 single point of a reference in our DFT code, 2 runs (2 to 3 atoms): 5 to 6 s each on 8 vCPUs (AMD EPYC, Intel Xeon)."]}